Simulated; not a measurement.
{"formula": "LiUCl5", "space_group": "C2/c", "property": "electric field gradients and quadrupole couplings", "method": {"name": "r²SCAN+U (U = 1 eV on uranium)", "program": "dft", "known_error": "In our tests on 74 crystals, none a known magnet or with a U, 83 quadrupole couplings lay typically 10% from the measured ones, but small ones can be far off, and in four salts with nearly degenerate d orbitals Fe's Mössbauer splittings were mostly 1.6 to 3 times too large."}, "notes": ["The gradients are for atoms at rest. Vzz is the tensor's principal value of largest size. A coupling is the size of eQVzz/h, for the isotope's tabulated quadrupole moment Q (Stone, IAEA, INDC(NDS)-0833, 2021). A site's number counts its element's sites in the structure's order.", "Spin–orbit coupling is left out, which can move the gradients at and beside U. In our tests it moved some heavy elements' by next to nothing, and Bi's in Bi₂Se₃ by over half.", "The gradients are those of the magnetic state, whose order, uneven filling of the orbitals or slight distortion can give a site a gradient or an asymmetry that the structure's symmetry forbids. Where it makes a site's atoms differ, the largest is given. An NQR line leaves out the hyperfine field of that order, which would split it.", "The remaining notes are on the crystal's structure and ground state.", "The ground state's moments on uranium are the spins alone, without the orbital moments that spin–orbit coupling brings. The real moments on uranium, and their order, may be quite different, or they may vanish.", "In our tests on UO₂, CeO₂ and CeF₃, the gap in r²SCAN+U was about 1 to 3 eV too narrow (against the measured gaps in Chen and Kaltsoyannis, J. Phys. Chem. C 126, 11426, 2022; Lukens et al., Chemical Science, 2023; and Itoh et al., Journal of Luminescence, 2009).", "With spin–orbit coupling a gap in r²SCAN+U is usually too narrow, so it needn't be nearer the real one than the gap without.", "r²SCAN+U can choose the wrong magnetic order, or give one to a crystal that really has none."], "caution": "The crystal's structure or ground state is in some doubt; see the notes after the results.", "values": {"sites": {"Li": {"Vzz_1e21_V_per_m2": -0.011, "asymmetry": 0.76, "isotope": "7Li", "quadrupole_coupling_size_MHz": 0.01, "highest_NQR_line_MHz": 0.006}, "U": {"Vzz_1e21_V_per_m2": null}, "Cl1": {"Vzz_1e21_V_per_m2": 8.28, "asymmetry": 0.22, "Vzz_axis": "at 17° to its shortest bond (to U)", "isotope": "35Cl", "quadrupole_coupling_size_MHz": 16.4, "highest_NQR_line_MHz": 8.25}, "Cl2": {"Vzz_1e21_V_per_m2": 4.97, "asymmetry": 0.03, "Vzz_axis": "at 38° to its shortest bond (to Li)", "isotope": "35Cl", "quadrupole_coupling_size_MHz": 9.82, "highest_NQR_line_MHz": 4.91}, "Cl3": {"Vzz_1e21_V_per_m2": 5.12, "asymmetry": 0.55, "Vzz_axis": "at 33° to its shortest bond (to Li)", "isotope": "35Cl", "quadrupole_coupling_size_MHz": 10.1, "highest_NQR_line_MHz": 5.31}}}, "structure": {"cell": {"a": 10.385, "b": 9.534, "c": 10.077, "beta": 118.48}, "sites": [["Li", "4e", 0, 0.1429, 0.25], ["U", "4c", 0.25, 0.25, 0], ["Cl", "4e", 0, 0.6675, 0.25], ["Cl", "8f", 0.1244, 0.2995, 0.1647], ["Cl", "8f", 0.1619, -0.0091, 0.9628]], "relaxed_in": "r²SCAN+U (U = 1 eV on uranium)", "starting_structure": "a calculated one from the Alexandria database"}, "ground_state": {"method": "r²SCAN+U", "program": "dft", "energy_above_hull_meV_per_atom": 34, "magnetic_order": "ferromagnetic", "kind_of_order_is_decided_in_this_method": false}, "notes_on_the_results": {"notes": ["In 10²¹ V/m², Vzz comes out as +14.2 (asymmetry 0.21) at U. That isn't given as a value, since the f shell may be partly filled, and this calculation can't be relied on for which of its orbitals are filled.", "By Löwdin's projections, Cl1's p orbital along the axis of Vzz holds 1.68 electrons, and the two across it 1.84 each on average; Cl2's p orbital along the axis of Vzz holds 1.74 electrons, and the two across it 1.85 each on average; Cl3's p orbital along the axis of Vzz holds 1.74 electrons, and the two across it 1.85 each on average. These counts move charge from anions to cations, so they compare only between sites with like neighbours, and to about 0.03 electron. In our tests an imbalance of under 0.2 electron followed the gradient poorly.", "The remaining notes are on the crystal's structure and ground state.", "The magnetic order is undecided, since the lowest states are too close to rank with confidence.", "The electrons with a U may settle in several states, and this is the lowest that a search found in this cell."]}, "run_times": {"this_property": ["r²SCAN+U single point with electric field gradients (14 atoms, 96 k-points, spin-polarised): 46 s on 16 vCPUs (Intel Xeon).", "r²SCAN+U single point (14 atoms, 96 k-points, spin-polarised): 61 s on 16 vCPUs (Intel Xeon).", "Together these used 29 vCPU-minutes."]}}